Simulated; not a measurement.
{"film": "Mo", "face": "Mo(111)", "precursor": "MoCl4", "co_reactants": ["SiH4"], "about": "A calculated cycle of thermal atomic layer deposition (ALD), in growth on one face of the film itself, so it says nothing of nucleation on another material. Its values are calculated, and use a measurement only where they say so. The precursor and the process may never have been tried, and volatility wasn't calculated. * marks an adsorbed species, (g) a gas and (s) a solid. Formulas show which atoms are joined, and no multiple bonds.", "caveat": "In rev-vdW-DF2's tests of this slab with Cl, CO and an adatom, a finer k-mesh than the energies' moved an energy of adsorption by up to 0.03 eV (1.5%), a wider cell (where the site was the same) by 0.010 eV (0.6%), and more held layers by 0.06 eV (3.7%), where the percentages are of those energies' mean size.", "series": ["Thermal ALD on Mo(111) with SiH4, in which the metal's precursor changes", "Thermal ALD on Mo(111) from MoCl4, in which the co-reactant changes", "Thermal ALD from MoCl4 and SiH4, in which the film or its face changes"], "conditions": "MoCl4 at 10 Pa for 2 s, then SiH4 at 100 Pa for 10 s, each followed by 5 s in vacuum. Single MoCl4 units are in equilibrium with larger molecules, which are taken to land as such units with no barrier.", "method": {"slab": "The slab was cut from the crystal at rev-vdW-DF2's lattice (a = 3.149 Å), and is 9.7 Å thick, with its lowest 50% of atoms held. In rev-vdW-DF2 its surface energy is 8% above that of the lowest face that was tried, (110).", "dft": "Plane-wave PAW DFT in our DFT code. Each adsorbed fragment and each step was calculated alone on a slab about 11 to 14 Å wide. Learned potentials proposed poses and paths, and rev-vdW-DF2 gave the structures and the adsorbates' harmonic vibrations. r²SCAN+rVV10, optB88-vdW and RPBE are single points on those. optB88-vdW is close kin to rev-vdW-DF2, so their agreement shows little. RPBE has no dispersion, and can leave a molecule unbound on those structures, which acts as a false barrier to its landing, so its kinetics means little for bulky precursors.", "network": "The steps were listed by rule: the loss of each ligand, the scissions of small fragments, chosen transfers of H and of ligands, and the ways to volatile products. A step outside that list may be faster. A metal complex or silane that any of our cycles doses is taken only in the pose in which it lands, even where a step makes it on the face. Some have a form that is lower by 0.2 to about 2 eV, so such a step can be far too slow.", "rates": "Harmonic transition-state theory, on the adsorbates' own modes less a saddle's lowest, with those under 50 cm⁻¹ raised to that, and ideal gases with their full entropy. There's no tunnelling, and equivalent paths count once. Diffusion and a molecule's landing in its adsorbed state are assumed to have no barrier. An atom joins or leaves a solid, with no barrier, as a bare adatom. On a flat face a lone one usually lies well above the solid, so the last ligand may leave more easily at a real step or island. A metal atom can also do so with one of the face's O, as at a kink, and in a further run with one halogen. Either can give etching, which may or may not be real. Where DFT's layers of a compound film's own elements, or of Al or Zn, gather into islands, atoms also pass straight between those and the solids, which can speed etching as well as growth, though a step's values are a lone adatom's. Other atoms first have to leave theirs.", "simulation": "Our own mean-field rate equations, with 15 sites a nm² and nothing fitted to measurements, ran from the clean face for up to 100 cycles. Residues can go on building up for thousands, so even a growth that isn't marked as still changing may later fall, or stop. By-products never return, one with a metal, Si or B but no C or H leaves no faster than its vapour pressure in that functional allows (where it isn't also a reactant, and the calculated solids and 100 Pa of O2 can make it up; RPBE's is often many powers of ten above the others', and can give false etching), and the face keeps its structure. In a cycle, residues stay on top and block the face, and a solid that their chemical potentials favour is only noted. The precursor was also run by itself, on the steps that all its cycles on this face share, and once more with its metal's carbides, nitrides, oxides and phosphides free to grow and one atomic layer of the film within reach. Any carbon of its own can also become graphite, with no barrier, in a third such run, and in no other. In those three its own O, and its N except on a nitride, are crowded as its other fragments are. No other solid has a surface of its own, so the model can miss the growth of an oxide that ends a real window. The cycles ended sooner only where they repeated exactly, or were very slow to integrate. Any others are marked as still changing if their deposit varied by over 5% plus 0.005 atoms a nm² in the last 30, unless they swing. A swing's mean can depend on the time steps. Si or B that nothing takes up stays adsorbed, so its dose limits itself by assumption. Bare foreign adatoms that are under 1e-20 a site name no solid, unless the face also holds islands of them, or bare carbon chains.", "crowding": "A fragment's binding weakens as in DFT's layers of it, or of one with the same two or more atoms other than H, and steeply beyond the densest, which a small cell can make too sharp for a large ligand. Any other, and NH3, is raised by the layer's spreading pressure times its van der Waals footprint, and if it's volatile by at most its binding. Any attraction in DFT's layers is left out, unless single atoms gather into islands. A gas with a calculated vapour pressure counts as volatile above 1e-4 Pa, a sharp switch that can itself start or stop the growth. Only this cycle's own layers lend their curves, so another cycle on this face may crowd the same fragment differently. A molecule that may lie on top of the layer takes almost no room, so one that evaporates slowly can pile up past a layer. A metal complex's saddle is raised as its reactants are, and any other by the mean of its two sides. There are no hydrogen bonds between unlike species, so NH3 and H2O are hindered too much. In 5678 of our rev-vdW-DF2 calculations of a fragment or a saddle in a layer of another, made after this rule was chosen, the mean rise was 0.52 eV, and 0.80 eV by this rule, whose mean error was 0.50 eV (77% of the rises' mean size). 40% of those layers were of O, CO, Cl or F, and 75% on pure metals. A full layer can jam, since a step's products need their whole size in it, which can give a false lack of growth. Growth can be very sensitive to those sizes: making one residue 7% smaller cut one cycle's a hundredfold, and giving fragments that differ only in H their own sizes, in place of one, moved some onsets by over 200 K, in several functionals alike. The model also assumes that H crowds only H, that bare metal atoms crowd only each other, that a co-reactant's own O, N, halogen, Si, B, Al or Zn species crowd only each other (but for O beside a halide or oxide precursor), and that all the rest crowd each other. In DFT's layers those groups do crowd each other. The assumption stands in for a real layer's defects and for reactions on top of it, so the groups' amounts can add up to more than a real face holds. One further run has a single group."}, "checks_against_measurements": ["This model missed our pass mark against published processes (70% of each outcome right, and temperatures within 50 K, better than guessing their median and 75% in order). So did an earlier version, whose cases guided its changes. It ran at its own doses, on flat faces, and is fitted to no case, but wasn't built blind to any. Growth counted, self-limited or not, at any temperature that the paper tried, unless one foreign solid stayed favoured. The figures are rev-vdW-DF2's. Its new cases are too few for a pass. Of 6 processes that grew the metal, it grew it in 3, but all of those are just old cases with one more dose. In 6 that grew an oxide or a nitride, it grew no metal, but nothing else either. For 7 precursors, its temperatures of decomposition were a mean 219 K from the published ones (42% of the absolute temperature; +162 K with its sign), or 120 K (23%; +40 K) if their carbon can become graphite, against 85 K for guessing their median. Many of the published ones are only upper bounds, and one is disputed. On the old cases, which are no test of the changes, it grew the metal in 19 of the 24 that did (RPBE in 4, and rev-vdW-DF2 in 2 if every adsorbate crowds every other), and wrongly in 3 of the 11 that didn't. It was off by 78 K (16%; +58 K) in 18 lowest reported temperatures of growth, against 47 K for guessing, and by 267 K (50%; +255 K) in 8 of decomposition, or 126 K (24%; +37 K) with graphite, against 86 K. Temperatures outside 50 to 650 °C count as those ends, and without graphite 9 of the 15 precursors didn't decompose below 650 °C. Most of the processes that grew the metal burn the ligands of Ru, Rh or Ir, and none confirms the model's growth from a chloride, or of a silicide or an aluminide.", "The model also missed our pass mark on published processes for Co, Cu, Ni, Pt, W and four nitrides, with no silicide or aluminide among them. They were listed beforehand, but the model was then changed after runs on closely related cycles, and a few weren't calculated. In rev-vdW-DF2 it grew the metal in 13 of 15 that did (7 if every adsorbate crowds every other, and 4 in RPBE), though two of those were only a Cu precursor's own decomposition. The count stayed at 13 until more of nitrogen's steps were added, which made it 14, but that came after these results had been seen, so the gain is no test. It grew the metal in just 2 of 12 more that had been set aside as poorer tests. It grew a conducting nitride in 2 of 10 that did, and only from 450 °C. Of 28 that gave an oxide, another nitride or nothing, it wrongly grew the conductor in 11 (4 with that crowding), and nothing in 14. With O₂ or O₃ as the only co-reactant, all 12 processes of Co, Cu, Ni and W really gave oxides, but it gave the metal in 7. It was off by a mean 122 K (23% of the absolute temperature; +89 K with its sign) in 11 lowest reported temperatures of growth, most of all on the nitrides, against 79 K for guessing their median. In 11 temperatures of decomposition, many only bounds and none on Cu or Ni, it was off by 264 K (51%; +264 K), or 135 K (26%; +84 K) with graphite, against 66 K. Those figures count as 650 °C the 2 that didn't grow below that, and the 7 that didn't decompose (1 with graphite).", "Against the tabulated enthalpies of 26 whole reactions of 12 precursors (halides, carbonyls and RuO₄), for each molecule of precursor, the mean absolute error was 1.57 eV (47% of the mean size) in rev-vdW-DF2, 1.59 (47%) in r²SCAN+rVV10, 1.94 (57%) in optB88-vdW and 1.76 (52%) in RPBE. Every one was too far uphill in every method, so the methods' spread doesn't show this error. VASP repeated three of them in all but RPBE, and was a further 0.05 to 0.36 eV uphill (2% to 13% of the error). In rev-vdW-DF2, 93 differences between them of over 0.3 eV (5.1 on average) were 15% off, and 95% had the right sign. So rev-vdW-DF2 missed our pass mark (0.5 eV and 15%). For 3 that burn two precursors' ligands, the mean absolute error was 5.53 eV (8.9% of the mean size) in rev-vdW-DF2, 4.46 (7.1%) in r²SCAN+rVV10, 5.67 (9.1%) in optB88-vdW and 4.88 (7.8%) in RPBE. So rev-vdW-DF2 missed our pass mark (the same).", "Against 15 barriers of small molecules on Ru, Rh, Ir and NiAl, derived from measurements (three are those of functionals that match molecular beams, one of them RPBE), the mean absolute error was 0.41 eV (46% of the mean size) in rev-vdW-DF2, 0.50 (55%) in r²SCAN+rVV10, 0.35 (39%) in optB88-vdW and 0.16 (18%) in RPBE. On average rev-vdW-DF2 put the 7 from the gas 0.56 eV (77%) too low, the 5 splittings on the surface 0.29 eV (31%) too low and the 3 recombinations 0.28 eV (22%) too high. In rev-vdW-DF2, 29 differences between them of over 0.2 eV (0.87 on average) were 58% off, and 86% had the right sign. So rev-vdW-DF2 missed our pass mark (0.2 eV and 25%, with differences under 50% off and 85% right in sign). RPBE met it. Trends between faces are barely tested. No measured case had a halogen, a precursor or a large ligand, or was on Mo or a silicide.", "Against 9 binding energies of H, O and small molecules on Ru, Rh and Ir, derived from measurements, the mean absolute error was 0.33 eV (29% of the mean size) in rev-vdW-DF2, 0.49 (43%) in r²SCAN+rVV10, 0.33 (29%) in optB88-vdW and 0.29 (25%) in RPBE. In rev-vdW-DF2, all of them were too strong. RPBE's error is mostly that of NH₃ and two alkanes, which it binds too weakly or not at all. In rev-vdW-DF2, 7 differences between them of over 0.2 eV (0.61 on average) were 25% off, and 100% had the right sign. So rev-vdW-DF2 missed our pass mark (0.2 eV and 25%, with differences under 50% off and 85% right in sign). Trends between faces are barely tested. No measured case had a halogen, a precursor or a large ligand, or was on Mo or a compound."], "this_network": {"fragments": 25, "steps": {"with a saddle": 17, "with no saddle on their lowest proposed path": 5, "with an estimated top": 5, "dropped, since a fragment of theirs falls apart by itself": 7}, "layers": 6}, "how_steps_are_given": "Each functional's list is the reaction energy and the barrier (electronic, in eV), and log10 of the rate constant per second at 200, 300 and 400 °C. All are for the bare face, and count from reactants that lie apart, so crowding changes them. A rate is the constant times each reactant's coverage, and a landing's is for one site at its dose's pressure. The bonds and the prefactor are rev-vdW-DF2's, and the prefactor goes with the electronic barrier at 300 °C. The lists of fastest steps rank only scissions, chosen transfers and desorption, and not additions or most other reverse steps, which may be faster.", "cycle": {"simulation": "rev-vdW-DF2's at 400 °C", "outcome": "self-limited growth", "its last cycle's balance for each Mo atom, to two figures, without traces but with side reactions, which an endless supply of gas can make huge": "1.1 MoCl4(g) + 1.6 SiH4(g) → Mo(s) + 0.058 MoCl3(g) + 0.35 SiCl4(g) + 1.2 SiCl2(g) + 3 H2(g) + 0.26 HCl(g)", "doubt": "For its gases to leave at 400 °C, the model's crowding has to weaken their binding: SiCl4's by at least 5.2 eV. On a real face they may stay, or react in another way.", "route": "One closed route along that cycle's net flows, for one unit of Mo. Others run beside it, so its net reaction needn't be the balance.", "net": {"reaction": "MoCl4(g) + 2 SiH4(g) → Mo(s) + 2 SiCl2(g) + 4 H2(g)", "electronic energy, and free energy at 200, 300 and 400 °C with each gas at 1 bar, in eV": {"rev-vdW-DF2": [0.07, -1.86, -2.22, -2.59], "r²SCAN+rVV10": [1.0, -0.92, -1.28, -1.65], "optB88-vdW": [0.3, -1.63, -1.99, -2.36], "RPBE": [0.53, -1.4, -1.76, -2.13]}, "agreement": "The functionals agree on the sign at 300 °C, where they differ by up to 0.94 eV, or 52% of its mean size.", "by_other_methods": {"about": "Enthalpy at 298 K, partly from measurement. The gases and the solid's free atoms are in each method, in Gaussians, with rev-vdW-DF2's vibrations. The atoms condense by their elements' measured enthalpies of sublimation (CRC Handbook, 2000), and a compound forms from its elements in rev-vdW-DF2. It has no spin–orbit coupling, whose lowering of a heavy atom would put deposition further downhill. No rate or simulation uses it. Against the tabulated enthalpies of 12 reductions of gaseous halides and oxides by H₂, the mean absolute error was 0.46 eV (20% of the mean size) in ωB97M-V, 0.55 (23%) in ωB97M(2) and 0.35 (15%) in CCSD(T). So ωB97M-V missed our pass mark (0.5 eV and 15%). On the 26 reactions by which the slabs' methods were checked, the mean absolute error was 0.72 eV (21% of the mean size) in ωB97M-V, 0.85 (25%) in ωB97M(2) and 0.32 (9.4%) in CCSD(T). On the 3 that burn ligands, the mean absolute error was 1.68 eV (2.7% of the mean size) in ωB97M-V, 1.68 (2.7%) in ωB97M(2) and 0.32 (2.1%) in CCSD(T) (on the 1 that gave a value). No scored case had Rh or Ir.", "enthalpy_at_25_°C_eV": {"CCSD(T)": -0.69, "ωB97M-V": -0.88, "ωB97M(2)": -0.42}}}, "doses": [{"dose": "MoCl4", "sum": "MoCl4(g) + 2 Si* → Mo(s) + 2 SiCl2(g)", "steps": [{"step": "MoCl4(g) → MoCl4*", "rev-vdW-DF2": [-5.66, 0.0, 3.7, 3.7, 3.6], "r²SCAN+rVV10": [-5.83, 0.0, 3.7, 3.7, 3.6], "optB88-vdW": [-5.66, 0.0, 3.7, 3.7, 3.6], "RPBE": [-3.8, 0.0, 3.7, 3.7, 3.6]}, {"step": "MoCl4* → MoCl3* + Cl*", "note": "In DFT further bonds parted beyond its top.", "rev-vdW-DF2": [-2.11, 0.07, 11.5, 11.7, 11.7], "r²SCAN+rVV10": [-2.27, 0.06, 11.6, 11.7, 11.8], "optB88-vdW": [-2.0, 0.1, 11.2, 11.4, 11.5], "RPBE": [-2.28, 0.11, 11.1, 11.3, 11.4], "bonds_at_the_saddle": "Mo–Cl 2.63 Å", "log10_prefactor": 12.3}, {"step": "MoCl3* → MoCl2* + Cl*", "rev-vdW-DF2": [-0.18, 0.25, 10.2, 10.7, 11.0], "r²SCAN+rVV10": [-0.24, 0.28, 9.9, 10.4, 10.7], "optB88-vdW": [-0.18, 0.21, 10.5, 10.9, 11.2], "RPBE": [-0.14, 0.18, 10.9, 11.3, 11.5], "bonds_at_the_saddle": "Mo–Cl 3.53 Å", "log10_prefactor": 12.8}, {"step": "MoCl2* → MoCl* + Cl*", "rev-vdW-DF2": [-0.03, 0.23, 10.2, 10.7, 11.0], "r²SCAN+rVV10": [-0.07, 0.24, 10.1, 10.6, 10.9], "optB88-vdW": [-0.03, 0.24, 10.2, 10.6, 10.9], "RPBE": [0.03, 0.34, 9.1, 9.7, 10.2], "bonds_at_the_saddle": "Mo–Cl 3.09 Å", "log10_prefactor": 12.7}, {"step": "MoCl* → Mo* + Cl*", "rev-vdW-DF2": [0.15, 0.39, 8.5, 9.2, 9.7], "r²SCAN+rVV10": [0.15, 0.41, 8.2, 9.0, 9.5], "optB88-vdW": [0.14, 0.39, 8.5, 9.2, 9.7], "RPBE": [0.24, 0.52, 7.1, 8.1, 8.7], "bonds_at_the_saddle": "Mo–Cl 3.20 Å", "log10_prefactor": 12.6}, {"step": "Cl* + Si* → SiCl*", "times": "2", "note": "Its lowest proposed path had no saddle. Any further barrier is the height of a pose on that path over the lowest one.", "rev-vdW-DF2": [1.3, 1.3, -0.5, 2.0, 3.8], "r²SCAN+rVV10": [1.49, 1.49, -2.4, 0.4, 2.4], "optB88-vdW": [1.3, 1.3, -0.5, 2.1, 3.8], "RPBE": [1.08, 1.08, 1.9, 4.0, 5.5], "log10_prefactor": 13.5}, {"step": "SiCl* + Cl* → SiCl2*", "times": "2", "note": "In DFT further bonds parted beyond its top.", "rev-vdW-DF2": [1.22, 1.29, -1.7, 0.7, 2.4], "r²SCAN+rVV10": [1.48, 1.59, -4.9, -1.9, 0.2], "optB88-vdW": [1.12, 1.19, -0.6, 1.6, 3.2], "RPBE": [1.3, 1.38, -2.7, -0.1, 1.7], "bonds_at_the_saddle": "Cl–Si 2.75 Å", "log10_prefactor": 12.1}, {"step": "SiCl2* → SiCl2(g)", "times": "2", "rev-vdW-DF2": [3.43, 3.43, -18.8, -12.6, -8.3], "r²SCAN+rVV10": [3.86, 3.86, -23.4, -16.4, -11.6], "optB88-vdW": [3.4, 3.4, -18.6, -12.4, -8.2], "RPBE": [2.62, 2.62, -10.2, -5.5, -2.3], "log10_prefactor": 17.5}, {"step": "Mo* → Mo(s)", "reaction_energy_eV": {"rev-vdW-DF2": -0.21, "r²SCAN+rVV10": -0.24, "optB88-vdW": -0.19, "RPBE": -0.17}}]}, {"dose": "SiH4", "sum": "2 SiH4(g) → 4 H2(g) + 2 Si*", "steps": [{"step": "SiH4(g) → SiH4*", "times": "2", "rev-vdW-DF2": [-0.51, 0.0, 5.2, 5.1, 5.1], "r²SCAN+rVV10": [-0.59, 0.0, 5.2, 5.1, 5.1], "optB88-vdW": [-0.49, 0.0, 5.2, 5.1, 5.1], "RPBE": [-0.01, 0.0, 3.5, 3.6, 3.8]}, {"step": "SiH4* → SiH3* + H*, with no saddle by assumption", "times": "2", "note": "Many starts of SiH4* fell apart as they relaxed on the learned potential PET-MAD, so the simulation lets it split and rejoin with no saddle, beside any path that has one. DFT didn't test that.", "reaction_energy_eV": {"rev-vdW-DF2": -2.65, "r²SCAN+rVV10": -3.06, "optB88-vdW": -2.43, "RPBE": -2.51}}, {"step": "SiH3* → SiH2* + H*", "times": "2", "rev-vdW-DF2": [-0.22, 0.26, 10.8, 11.3, 11.6], "r²SCAN+rVV10": [-0.25, 0.26, 10.9, 11.3, 11.6], "optB88-vdW": [-0.22, 0.29, 10.6, 11.0, 11.4], "RPBE": [-0.22, 0.27, 10.7, 11.2, 11.5], "bonds_at_the_saddle": "Si–H 1.83 Å", "log10_prefactor": 13.6}, {"step": "SiH2* → SiH* + H*", "times": "2", "rev-vdW-DF2": [-0.32, 0.11, 12.2, 12.4, 12.5], "r²SCAN+rVV10": [-0.37, 0.09, 12.3, 12.5, 12.6], "optB88-vdW": [-0.32, 0.12, 12.0, 12.2, 12.4], "RPBE": [-0.33, 0.11, 12.1, 12.3, 12.5], "bonds_at_the_saddle": "Si–H 1.82 Å", "log10_prefactor": 13.3}, {"step": "SiH* → Si* + H*", "times": "2", "rev-vdW-DF2": [-0.44, 0.15, 11.8, 12.1, 12.2], "r²SCAN+rVV10": [-0.5, 0.15, 11.8, 12.1, 12.2], "optB88-vdW": [-0.44, 0.16, 11.7, 12.0, 12.2], "RPBE": [-0.44, 0.16, 11.7, 12.0, 12.2], "bonds_at_the_saddle": "Si–H 1.81 Å", "log10_prefactor": 13.4}, {"step": "2 H* → H2*", "times": "4", "rev-vdW-DF2": [0.9, 1.0, 2.9, 4.7, 6.0], "r²SCAN+rVV10": [1.05, 1.12, 1.6, 3.7, 5.1], "optB88-vdW": [0.91, 1.03, 2.6, 4.5, 5.8], "RPBE": [0.9, 1.0, 2.9, 4.7, 6.0], "bonds_at_the_saddle": "H–H 1.21 Å", "log10_prefactor": 13.5}, {"step": "H2* → H2(g)", "times": "4", "rev-vdW-DF2": [0.22, 0.22, 12.4, 12.7, 12.9], "r²SCAN+rVV10": [0.3, 0.3, 11.6, 12.0, 12.3], "optB88-vdW": [0.19, 0.19, 12.8, 13.0, 13.1], "RPBE": [0.03, 0.03, 13.0, 13.1, 13.1], "log10_prefactor": 14.7}]}]}, "competing_reactions": {"fastest_steps_of_each_reactant_and_ligand": {"MoCl4*": [{"step": "MoCl4* → MoCl2* + 2 Cl*, with no saddle by assumption", "note": "Many starts of MoCl4* fell apart as they relaxed on the learned potential PET-MAD, so the simulation lets it split and rejoin with no saddle, beside any path that has one. DFT didn't test that.", "reaction_energy_eV": {"rev-vdW-DF2": -2.3, "r²SCAN+rVV10": -2.51, "optB88-vdW": -2.18, "RPBE": -2.43}}, {"step": "MoCl4* → MoCl3* + Cl*", "values": "as above"}, {"step": "MoCl4* → MoCl4(g)", "rev-vdW-DF2": [5.66, 5.66, -41.3, -31.0, -23.8], "r²SCAN+rVV10": [5.83, 5.83, -43.1, -32.5, -25.1], "optB88-vdW": [5.66, 5.66, -41.3, -31.0, -23.8], "RPBE": [3.8, 3.8, -21.5, -14.7, -9.9], "log10_prefactor": 18.7}], "SiH4*": [{"step": "SiH4* → SiH3* + H*", "note": "Its lowest proposed path had no saddle. Any further barrier is the height of a pose on that path over the lowest one.", "rev-vdW-DF2": [-2.65, 0.0, 13.0, 13.1, 13.1], "r²SCAN+rVV10": [-3.06, 0.0, 13.0, 13.1, 13.1], "optB88-vdW": [-2.43, 0.0, 13.0, 13.1, 13.1], "RPBE": [-2.51, 0.0, 13.0, 13.1, 13.1], "log10_prefactor": 13.1}, {"step": "SiH4* → SiH4(g)", "rev-vdW-DF2": [0.51, 0.51, 9.4, 10.2, 10.8], "r²SCAN+rVV10": [0.59, 0.59, 8.5, 9.5, 10.1], "optB88-vdW": [0.49, 0.49, 9.6, 10.4, 10.9], "RPBE": [0.01, 0.01, 13.0, 13.1, 13.1], "log10_prefactor": 14.7}]}, "the_precursor_alone": {"about": "One dose and purge of the precursor on the clean face at 400 °C, in rev-vdW-DF2's simulation.", "gases_given_off_less_taken_up_per_nm2": {"MoCl4(g)": -2.5}, "left_on_each_nm2": {"MoCl3*": 3.1, "Mo*": 0.97, "Cl*": 0.58}, "one_of_its_routes": "1/3 Mo(s) + MoCl4(g) → 4/3 MoCl3*", "steps": [{"step": "MoCl4(g) → MoCl4*", "values": "as above"}, {"step": "MoCl4* → MoCl2* + 2 Cl*, with no saddle by assumption", "values": "as above"}, {"step": "MoCl2* + Cl* → MoCl3*", "times": "4/3", "rev-vdW-DF2": [0.18, 0.43, 7.7, 8.5, 9.1], "r²SCAN+rVV10": [0.24, 0.51, 6.8, 7.8, 8.4], "optB88-vdW": [0.18, 0.4, 8.1, 8.8, 9.3], "RPBE": [0.14, 0.32, 8.9, 9.5, 9.9], "bonds_at_the_saddle": "Mo–Cl 3.53 Å", "log10_prefactor": 12.3}, {"step": "Mo(s) → Mo*", "times": "1/3", "reaction_energy_eV": {"rev-vdW-DF2": 0.21, "r²SCAN+rVV10": 0.24, "optB88-vdW": 0.19, "RPBE": 0.17}}, {"step": "Mo* + Cl* → MoCl*", "times": "1/3", "rev-vdW-DF2": [-0.15, 0.24, 9.7, 10.1, 10.4], "r²SCAN+rVV10": [-0.15, 0.26, 9.4, 9.9, 10.3], "optB88-vdW": [-0.14, 0.25, 9.5, 10.0, 10.3], "RPBE": [-0.24, 0.27, 9.3, 9.8, 10.2], "bonds_at_the_saddle": "Mo–Cl 3.20 Å", "log10_prefactor": 12.2}, {"step": "MoCl* + Cl* → MoCl2*", "times": "1/3", "rev-vdW-DF2": [0.03, 0.26, 9.4, 9.9, 10.3], "r²SCAN+rVV10": [0.07, 0.3, 9.0, 9.5, 9.9], "optB88-vdW": [0.03, 0.27, 9.3, 9.8, 10.2], "RPBE": [-0.03, 0.3, 9.0, 9.5, 9.9], "bonds_at_the_saddle": "Mo–Cl 3.09 Å", "log10_prefactor": 12.2}]}, "by_thermodynamics": {"about": "Each reactant's most favourable overall reaction by itself or with the film, whatever its rate, among the calculated solids and this network's gases, by rev-vdW-DF2's free energy at 300 °C.", "MoCl4": {"reaction": "Mo(s) + MoCl4(g) → 2 MoCl2(s)", "electronic energy, and free energy at 200, 300 and 400 °C with each gas at 1 bar, in eV": {"rev-vdW-DF2": [-2.56, -1.34, -1.11, -0.87], "r²SCAN+rVV10": [-2.52, -1.3, -1.07, -0.83], "optB88-vdW": [-2.7, -1.48, -1.25, -1.01], "RPBE": [-1.09, 0.12, 0.36, 0.59]}, "agreement": "The functionals disagree on the sign at 300 °C, where they differ by up to 1.61 eV, or 170% of its mean size."}, "SiH4": {"reaction": "3 Mo(s) + SiH4(g) → Mo3Si(s) + 2 H2(g)", "electronic energy, and free energy at 200, 300 and 400 °C with each gas at 1 bar, in eV": {"rev-vdW-DF2": [-1.44, -1.94, -2.03, -2.13], "r²SCAN+rVV10": [-1.55, -2.05, -2.14, -2.23], "optB88-vdW": [-1.19, -1.69, -1.78, -1.88], "RPBE": [-1.24, -1.74, -1.83, -1.93]}, "agreement": "The functionals agree on the sign at 300 °C, where they differ by up to 0.36 eV, or 19% of its mean size."}}, "decomposition_in_the_gas": {"method": "Single points in Gaussian bases in our DFT code, on PBE0-D3(BJ) structures, for the single steps that a search with the learned potential OrbMol-v2 found likeliest. Saddles have transition-state theory's rates, and bonds that break without one a ceiling, from rejoining at every collision. The rates are for 10 Pa of the vapour in 100 Pa of N2, and are forward ones alone, so less is lost where the products rejoin. Surfaces, chains and routes of several steps aren't counted, and can be far faster. Against 5 measured rates of silanes' and aluminium alkyls' eliminations at high pressure, the rates were off by a mean factor of 18.1 in ωB97M-V, 19.8 in PBE0-D3(BJ) and 86.0 in r²SCAN-D4. As free-energy barriers, in ωB97M-V, 8 differences between them of over 0.2 eV (0.68 on average) were 29% off, and 100% had the right sign. So ωB97M-V missed our pass mark (tenfold, with differences under 50% off and 85% right in sign). No transition metal's rate was checked, nor the slowing at low pressure. These rates aren't in the simulation.", "MoCl4": {"fastest_at_400_°C": "MoCl4 → MoCl3 + Cl", "log10 of a ceiling on the calculated channels' forward rate per second at 200, 300 and 400 °C": {"ωB97M-V": [-19.1, -13.3, -9.4], "PBE0-D3(BJ)": [-20.2, -14.2, -10.2], "r²SCAN-D4": [-22.6, -16.1, -11.7], "ωB97M(2)": [-20.0, -14.1, -10.0], "CCSD(T)": [-18.8, -13.1, -9.2]}}, "SiH4": {"fastest_at_400_°C": "SiH4 → SiH2 + H2", "doubts": ["This molecule is one of the check's. At 837 °C and high pressure, ωB97M-V's rate for single molecules is 7.4 times too slow."], "log10 of the calculated channels' forward rate per second at 200, 300 and 400 °C": {"ωB97M-V": [-13.9, -9.4, -6.3], "PBE0-D3(BJ)": [-14.8, -10.2, -6.9], "r²SCAN-D4": [-15.2, -10.5, -7.2], "ωB97M(2)": [-14.9, -10.2, -7.0], "CCSD(T)": [-14.4, -9.8, -6.7]}}}}, "simulated_growth": {"about": "Simulated every 25 °C. Growth is the metal's atoms a nm² in the last cycle, and counts from 0.15. It's unlimited, as in chemical vapour deposition, if it's over 30 or if a dose of the precursor by itself still deposits over a quarter as much after 200 to 1,900 s of it, on the shared steps, which lack any traps or routes that this cycle's add. That deposit may then still be changing, by tenfold or more. What one reactant deposits otherwise is named at about that share, and etching is a net loss of the metal. Such rates assume an endless supply of gas. Self-limited growth needn't be saturated, since the cycle may clear the residues that stop a reactant by itself. A window is where growth is self-limited, the metal's share of the deposit is within 9 at.% of the film's, the precursor doesn't go on depositing with its residues, and no foreign solid is named. One is named only if it's favoured at the end of every dose (in unlimited growth, of the precursor's), among the elements and the incomplete set of compounds, nearly all binary, that were calculated. The face also has to hold over one atom a nm² of each of its foreign elements, even if only in whole ligands, so a solid may be favoured within a window too. Of several, the one that gains most for each of its atoms is named, though another may be more stable. Where the cycles swing, and no solid passes that test in all of them, one that passes it in over half of them is named. All four functionals put every checked deposition from a halide, a carbonyl or RuO4 too far uphill, by about half of its enthalpy's mean size, so a lack of growth, or etching, may be false even where they agree.", "doubt": "MoCl3 leaves as fast as its vapour pressure in the model allows at 350 to 425 °C in r²SCAN+rVV10; 375 °C in optB88-vdW. That rate is an upper bound, and the pressure can be several powers of ten off, so any etching, onset or end of growth there is unsure. Whether rev-vdW-DF2 has a window rests on which adsorbates are assumed to crowd each other.", "rev-vdW-DF2": {"outcomes": {"50 to 175 °C": "no growth of Mo, with solid MoSi2 favoured", "200 to 300 °C": "self-limited growth, with solid MoSi2 favoured", "325 °C": "self-limited growth, with solid Mo5Si3 favoured", "350 °C": "self-limited growth, with solid Mo3Si favoured", "375 to 650 °C": "self-limited growth"}, "°C": [100, 150, 200, 250, 300, 350, 400], "Mo in a cycle": [0, 0, 1.1, 1.7, 3.2, 8.7, 9.2], "Mo from the precursor alone": [0, 0, 0, -0.037, 0, 0, 0], "at_175_°C_where_the_cycles_give_no_growth": {"left_on_each_nm2": {"Si*": 18, "MoCl3*": 3.1, "Mo*": 0.17}, "most_limiting_step": "MoCl2* → MoCl* + Cl*, in the dose and purge of SiH4. Its barrier on the bare face is 0.23 eV. Made ten times faster both ways, it raises the growth a few cycles later from 0.002 to 0.0057, the most of 10 tried that pile up no residue. Over the last 20 of 200 more cycles the mean growth is 0.0061 with that haste, and 0.002 without."}}, "r²SCAN+rVV10": {"outcomes": {"50 to 150 °C": "no growth of Mo, with solid MoSi2 favoured", "175 to 425 °C": "self-limited growth, with solid MoSi2 favoured", "450 °C": "self-limited growth, with solid Mo3Si favoured", "475 to 625 °C": "self-limited growth", "650 °C": "etching"}, "°C": [100, 150, 200, 250, 300, 350, 400], "Mo in a cycle": [0, 0, 1.1, 1.8, 2.5, 3.4, 3.7], "Mo from the precursor alone": [0, 0, 0, -0.0061, -0.23, -0.005, -0.021], "where_the_layer_swings_from_cycle_to_cycle_so_that_the_last_ones'_mean_is_given": "175 °C", "at_150_°C_where_the_cycles_give_no_growth": {"left_on_each_nm2": {"Si*": 18, "MoCl3*": 3.1, "H*": 0.082}, "most_limiting_step": "None was confirmed. Making MoCl2* → MoCl* + Cl* ten times faster both ways raises the growth a few cycles later from 0.00018 to 0.00063, the most of 8 tried that pile up no residue, but that gain fades. Over the last 20 of 200 more cycles the mean growth is 2e-05 with that haste, and 3.1e-05 without. No other step was followed so long."}}, "optB88-vdW": {"outcomes": {"50 to 175 °C": "no growth of Mo, with solid MoSi2 favoured", "200 to 300 °C": "self-limited growth, with solid MoSi2 favoured", "325 °C": "self-limited growth, with solid Mo3Si favoured", "350 to 650 °C": "self-limited growth"}, "°C": [100, 150, 200, 250, 300, 350, 400], "Mo in a cycle": [0, 0, 1.0, 1.7, 4.2, 9.6, 11], "Mo from the precursor alone": [0, 0, 0, -0.079, -0.026, 0, -0.013], "at_175_°C_where_the_cycles_give_no_growth": {"left_on_each_nm2": {"Si*": 18, "MoCl3*": 3.1, "Mo*": 0.24}, "most_limiting_step": "SiCl* + Cl* → SiCl2*, in the dose and purge of SiH4. Its barrier on the bare face is 1.19 eV. Made ten times faster both ways, it raises the growth a few cycles later from 0.0037 to 0.0099, the most of 11 tried that pile up no residue. Over the last 20 of 200 more cycles the mean growth is 0.0099 with that haste, and 0.0037 without."}}, "RPBE": {"outcomes": {"50 to 175 °C": "no growth of Mo, with solid MoSi2 favoured", "200 to 300 °C": "self-limited growth, with solid MoSi2 favoured", "325 °C": "self-limited growth, with solid Mo3Si favoured", "350 to 475 °C": "self-limited growth", "500 to 650 °C": "etching"}, "°C": [100, 150, 200, 250, 300, 350, 400], "Mo in a cycle": [0, 0.0064, 1.1, 1.5, 2.5, 9.2, 16], "Mo from the precursor alone": [0, -0.092, 0, 0, -0.077, -0.53, -2.3], "at_175_°C_where_the_cycles_give_no_growth": {"left_on_each_nm2": {"Si*": 18, "MoCl3*": 3.8, "Mo*": 0.44}, "most_limiting_step": "MoCl2* → MoCl* + Cl*, in the dose and purge of SiH4. Its barrier on the bare face is 0.34 eV. Made ten times faster both ways, it raises the growth a few cycles later from 0.059 to 0.093, the most of 13 tried that pile up no residue. Over the last 20 of 200 more cycles the mean growth is 0.094 with that haste, and 0.059 without."}}, "rev-vdW-DF2, if every adsorbate crowds every other": {"50 to 425 °C": "no growth of Mo, with solid MoSi2 favoured", "450 °C": "self-limited growth, with solid MoSi2 favoured", "475 to 650 °C": "self-limited growth"}, "rev-vdW-DF2, if a metal atom can join or leave the film with one halogen, as at a kink": {"50 to 150 °C": "no growth of Mo, with solid MoSi2 favoured", "175 to 300 °C": "self-limited growth, with solid MoSi2 favoured", "325 °C": "self-limited growth, with solid Mo5Si3 favoured", "350 °C": "self-limited growth, with solid Mo3Si favoured", "375 to 650 °C": "self-limited growth"}}, "one_simulated_cycle": {"about": "Cycle 3 of rev-vdW-DF2's simulation at 400 °C, on each nm². Only the largest amounts are given.", "doses": [{"dose": "MoCl4", "gases_given_off_less_taken_up": {"SiCl2(g)": 11, "MoCl4(g)": -9.7, "SiCl4(g)": 2.0, "MoCl3(g)": 0.53}, "left_after_its_purge": {"Si*": 3.0, "MoCl3*": 2.9, "SiCl3*": 1.5, "Mo*": 0.97, "Cl*": 0.85, "SiCl*": 0.12}}, {"dose": "SiH4", "gases_given_off_less_taken_up": {"H2(g)": 27, "SiH4(g)": -14, "HCl(g)": 2.4, "SiCl4(g)": 1.2}, "left_after_its_purge": {"Si*": 18, "Cl*": 6.4, "Mo*": 0.97, "MoCl3*": 0.11}}]}, "simulated_window_up_to_400_°C": {"rev-vdW-DF2": "375 to 400 °C", "r²SCAN+rVV10": "none", "optB88-vdW": "350 to 400 °C", "RPBE": "350 to 400 °C", "agreement": "The functionals disagree on whether there is one.", "rev-vdW-DF2, if every adsorbate crowds every other": "none", "rev-vdW-DF2, if a metal atom can join or leave the film with one halogen, as at a kink": "375 to 400 °C", "caveat": "Within rev-vdW-DF2's window, a long dose of the precursor by itself favours solid MoCl2. It might go on decomposing on that solid, which the model can't show, so a real window may end far lower.", "solids_within_a_cycle": "At 400 °C rev-vdW-DF2 favours solid MoSi2 after SiH4, by 0.87 eV an atom. The model keeps such atoms on top, for another dose to remove, so a real film may be less pure, or that solid.", "self-limited growth, without the window's other conditions": {"rev-vdW-DF2": "200 to 400 °C", "r²SCAN+rVV10": "175 to 400 °C", "optB88-vdW": "200 to 400 °C", "RPBE": "200 to 400 °C"}}}